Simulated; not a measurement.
{"series": "Knocking O, kicked with any ligands of its own, off GaN, along the normal", "what_changes": "the face and its ending, and with them the slab", "about": "These values are gathered from the members' own records, and the series may have further members that aren't given here. A pair of members is compared in the methods that have both. The methods disagree on it if two put it in opposite orders, each by more than any stated margin, and it's otherwise too close to tell if one is within that margin. Signs are counted likewise. A percentage is null where the mean size is within the margin. Agreement between methods doesn't show that they're right.", "quantities": [{"quantity": "the least kick that takes it off, in eV", "methods_and_checks": ["Molecular dynamics in r²SCAN in VASP, on few k-points, with each threshold found to within 3%. Where surfaces are compared, each has one site, chosen for its few bonds to the host, and beside a foreign atom if any is. It needn't be the easiest site. A group's atoms all get the same velocity, and the threshold for a recoil of just one of them could be quite different. A sample was searched again in other functionals. Three thresholds in r²SCAN were checked against electron-beam damage. A threshold's largest part is the energy to free an atom, which was checked by 24 elements' cohesive energies, without zero-point or spin–orbit terms. In r²SCAN those are a mean of 0.36 eV (6%) off, and the differences between elements 0.51 eV (25%), of which 94% have the right sign. The three thresholds meet the marks that were set beforehand, and those differences miss theirs, of 20%. Neither check has a surface of this sort, so it's unchecked."], "members": [{"member": "GaN(0001), with OH on three in four of the top Ga atoms and H₂O on the rest: H₂O from atom 112, with 1 bond to Ga", "note": "Its own record lists doubts.", "r²SCAN": 2.49}, {"member": "GaN(10-10), with one OH on each top Ga and one H on each top N: OH from atom 96, with 1 bond to Ga", "r²SCAN": 5.12}]}, {"quantity": "the frozen removal energy, in eV", "methods_and_checks": ["In VASP, on few k-points. The energy to take the kicked atoms far away with every atom frozen, theirs and the slab's, as single points on the r²SCAN structure. The slab and the free atoms are each neutral, and each the lowest that a few starting spins led to. The other methods start from r²SCAN's electronic states, and only rVV10 has long-range dispersion. Nothing relaxes, so it's more than a desorption energy. It can't be measured."], "members": [{"member": "GaN(0001), with OH on three in four of the top Ga atoms and H₂O on the rest: H₂O from atom 112, with 1 bond to Ga", "note": "Its own record lists doubts.", "r²SCAN": 2.66, "r²SCAN+rVV10": 2.83, "PBEsol": 2.62, "RPBE": 1.8, "HSE06": 2.5}, {"member": "GaN(10-10), with one OH on each top Ga and one H on each top N: OH from atom 96, with 1 bond to Ga", "r²SCAN": 4.92, "r²SCAN+rVV10": 5.02, "PBEsol": 5.22, "RPBE": 4.53, "HSE06": 4.89}], "agreement": {"margin": 0.1, "all methods": {"on_each_member's_sign": {"agree": 2, "disagree": 0}, "on_each_pair's_order": {"agree": 1, "disagree": 0}}, "r²SCAN+rVV10 against r²SCAN": {"on_each_member's_sign": {"agree": 2, "disagree": 0}, "on_each_pair's_order": {"agree": 1, "disagree": 0}, "mean_difference": 0.135, "mean_absolute_difference_as_percent_of_the_mean_size": 3.6, "mean_absolute_difference_in_changes_between_members_as_percent_of_their_mean_size": 3.1}, "PBEsol against r²SCAN": {"on_each_member's_sign": {"agree": 2, "disagree": 0}, "on_each_pair's_order": {"agree": 1, "disagree": 0}, "mean_difference": 0.13, "mean_absolute_difference_as_percent_of_the_mean_size": 4.5, "mean_absolute_difference_in_changes_between_members_as_percent_of_their_mean_size": 15.0}, "RPBE against r²SCAN": {"on_each_member's_sign": {"agree": 2, "disagree": 0}, "on_each_pair's_order": {"agree": 1, "disagree": 0}, "mean_difference": -0.625, "mean_absolute_difference_as_percent_of_the_mean_size": 16.5, "mean_absolute_difference_in_changes_between_members_as_percent_of_their_mean_size": 20.8}, "HSE06 against r²SCAN": {"on_each_member's_sign": {"agree": 2, "disagree": 0}, "on_each_pair's_order": {"agree": 1, "disagree": 0}, "mean_difference": -0.095, "mean_absolute_difference_as_percent_of_the_mean_size": 2.5, "mean_absolute_difference_in_changes_between_members_as_percent_of_their_mean_size": 5.8}}}]}